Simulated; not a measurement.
{"formula": "CuInIBr3", "space_group": "P1", "property": "band gap", "method": {"name": "HSE06, without phonons or spin–orbit coupling, but for the values that name the coupling", "program": "dft", "known_error": "In our tests on 80 compounds of Cu or Ag, HSE06 missed the measured gap by 0.35 eV on average, and was usually too narrow."}, "notes": ["The change that spin–orbit coupling makes to the gap is from HSE06 made self-consistent with it.", "The remaining notes are on the crystal's structure and ground state.", "r²SCAN binds monovalent Cu in halides too weakly against divalent Cu and the metal, by 0.3 to 0.5 eV for each Cu atom in our tests against measurement. So it makes the real CuCl, CuBr and CuI unstable, and halides with less Cu too stable."], "structure": {"cell": {"a": 5.758, "b": 5.817, "c": 6.942, "alpha": 66.6, "beta": 65.55, "gamma": 89.65}, "sites": [["Cu", "1a", 0, 0, 0], ["In", "1a", 0.7436, 0.2411, 0.5061], ["I", "1a", 0.1567, 0.6352, 0.2414], ["Br", "1a", 0.3556, 0.3692, 0.7655], ["Br", "1a", 0.617, 0.116, 0.245], ["Br", "1a", 0.871, 0.8623, 0.7626]], "relaxed_in": "r²SCAN+rVV10", "starting_structure": "a calculated one from the Open Quantum Materials Database"}, "values": {"band_gap_eV": 2.55, "gap_type": "direct", "valence_top_at": "Γ", "conduction_bottom_at": "Γ", "least_direct_gap_eV": 2.55, "band_gap_with_spin_orbit_eV": 2.44, "least_direct_gap_with_spin_orbit_eV": 2.44}, "ground_state": {"method": "r²SCAN+rVV10", "program": "dft", "energy_above_hull_meV_per_atom": 61, "band_gap_eV": 1.46, "band_gap_with_spin_orbit_eV": 1.41, "magnetic_order": "none"}, "run_times": {"this_property": ["HSE06 single point with band energies (6 atoms, 100 k-points, bands at 7 k-points): 17 s on 16 vCPUs (AMD EPYC).", "HSE06 single point (6 atoms, 3×3×3 k-mesh): 10 s on 16 vCPUs (Intel Xeon).", "HSE06+SOC single point (6 atoms, 3×3×3 k-mesh): 58 s on 16 vCPUs (Intel Xeon).", "Together these used 23 vCPU-minutes."]}}